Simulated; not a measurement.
{"formula": "HfVO4", "space_group": "P2/c", "property": "dielectric response", "method": {"name": "r²SCAN+U (U = 1 eV on V) finite displacements for the vibrations and the Born charges, by forces and Berry phases, and HSE06 perturbation theory for the electronic permittivity, at 0 K, in its magnetic order", "program": "dft", "known_error": "In our tests of this method on magnetic insulators in which HSE06 gave a value, most of them with a U, the electronic permittivity was typically 5% from the measured one (12 crystals, whose mean errors reached 10%), and the static one typically 7% (15, many measured at room temperature, whose mean errors reached 21%)."}, "notes": ["Perturbation theory here doesn't take r²SCAN with spin, so the electronic permittivity is HSE06's, on the same structure.", "The indices and the reflectance, at normal incidence, hold well below the gap and above the vibrations, and the polarisability is by Clausius and Mossotti's relation. A single permittivity is a mean over directions, and the single index and the reflectance follow from the mean electronic permittivity. The principal indices are listed lowest first, and the birefringence is their spread.", "Tensors have x along a and y in the plane of a and b, and a Born tensor is that of the atom at its site's listed position, with a row for each direction of the field. An element's sites are numbered in the structure's order.", "The listed frequencies are harmonic, at Γ and transverse, with each degenerate set given once. Stability away from Γ wasn't calculated.", "The values leave out spin–orbit coupling.", "The remaining notes are on the crystal's structure and ground state.", "r²SCAN+U can choose the wrong magnetic order, or give one to a crystal that really has none.", "A U can give moments to a compound with one d electron that really has none, as it does the metal SrVO₃, and VO₂, whose ions really pair."], "caution": "Some of these results are doubtful; see the notes after them.", "structure": {"cell": {"a": 4.852, "b": 5.116, "c": 5.002, "beta": 96.78}, "sites": [["Hf", "2e", 0, 0.2389, 0.25], ["V", "2f", 0.5, 0.6985, 0.25], ["O", "4g", 0.2365, 0.0789, 0.5948], ["O", "4g", 0.2527, 0.4359, 0.9822]], "relaxed_in": "r²SCAN+U (U = 1 eV on V)", "starting_structure": "a calculated one from the Alexandria database"}, "values": {"static_permittivity": 23.3, "electronic_permittivity": 5.36, "ionic_permittivity": 17.9, "refractive_index": 2.31, "principal_refractive_indices": [2.257, 2.277, 2.407], "birefringence": 0.15, "reflectance_below_the_gap": 0.157, "electronic_polarisability_Å3_per_formula_unit": 8.72, "static_permittivity_tensor": [[26.8, 0, 6.3], [0, 17.2, 0], [6.3, 0, 25.8]], "electronic_permittivity_tensor": [[5.68, 0, 0.24], [0, 5.09, 0], [0.24, 0, 5.3]], "born_charges_e": [{"site": "Hf", "mean": 5.63, "tensor": [[5.96, 0, 0.08], [0, 5.22, 0], [0.24, 0, 5.71]]}, {"site": "V", "mean": 4.86, "tensor": [[5.26, 0, 0.36], [0, 4.49, 0], [0.42, 0, 4.84]]}, {"site": "O1", "mean": -2.66, "tensor": [[-2.8, -1.14, -0.9], [-1.13, -2.63, -0.07], [-1.07, -0.12, -2.56]]}, {"site": "O2", "mean": -2.58, "tensor": [[-2.81, 0.11, 0.68], [0.26, -2.22, -0.11], [0.75, -0.04, -2.72]]}], "infrared_active_frequencies_cm-1": [184, 203, 204, 242, 283, 325, 328, 357, 413, 448, 552, 583, 619, 649, 733], "permittivity_that_each_adds": [3.88, 1.8, 0.93, 2.44, 0.15, 1.22, 1.29, 0.87, 2.06, 1.42, 0.45, 0.18, 1.08, 0.1, 0.04], "other_optical_frequencies_cm-1": [115, 133, 146, 215, 250, 265, 320, 355, 381, 420, 439, 484, 522, 524, 659, 664, 716, 792], "highest_polar_longitudinal_frequency_cm-1": 850}, "ground_state": {"method": "r²SCAN+U", "program": "dft", "energy_above_hull_meV_per_atom": 13, "magnetic_order": "antiferromagnetic"}, "notes_on_the_results": {"notes": ["Of the 17.9 that the ions add to the mean permittivity, 3.88 comes from the vibration at 184 cm⁻¹ (kinetic energy 72% O and 22% Hf), 2.44 from that at 242 cm⁻¹ (82% O and 13% Hf) and 2.06 from that at 413 cm⁻¹ (89% O). The polar vibrations' mean frequency, weighted by what each adds and taken over inverse squares, is 253 cm⁻¹.", "The lowest optical vibration's kinetic energy is 95% Hf, and the highest one's 95% O.", "Where the gap without exact exchange is narrow or closed, as it is here, HSE06's electronic permittivity can be far off.", "The structure's symmetry forbids piezoelectricity.", "For comparison, the crystal was relaxed again and calculated wholly in PBEsol, with a U of 2.4 eV on V. Its volume there is 0.8% smaller. Its gap on the k-mesh is then 1.19 eV. That gives a mean electronic permittivity of 6.46 and a static one of 24.0, with the lowest vibration at 114 cm⁻¹. That relaxation, and any run in PBEsol with phonons or Berry phases, count in this record's times, but not in its values."]}, "run_times": {"this_property": ["r²SCAN+U finite-difference Γ-point phonons with their ground state (24 atoms, 90 k-points, spin-polarised): 18 min on 16 vCPUs (AMD EPYC).", "r²SCAN+U single point with Berry-phase polarisation, 19 runs (24 atoms, 256 k-points, spin-polarised): 43 s to 2.2 min each on 16 vCPUs (AMD EPYC), summing to 35 min.", "HSE06 single point (24 atoms, 36 k-points, spin-polarised): 6.3 min on 16 vCPUs (AMD EPYC).", "HSE06 DFPT permittivity and Born charges with their ground state (24 atoms, 36 k-points, further k-points of its own for the field's response, spin-polarised): 8.5 min on 32 vCPUs (AMD EPYC).", "PBEsol+U single point, 4 runs (24 atoms, spin-polarised): from 12 s (24 k-points, light settings) to 28 s (40 k-points) on 4 vCPUs (AMD EPYC), summing to 73 s.", "PBEsol+U single point (24 atoms, 168 k-points, spin-polarised): 21 s on 16 vCPUs (AMD EPYC).", "PBEsol+U search for the lowest filling of the orbitals, 2 runs (24 atoms, 12 k-points, spin-polarised, light settings): 8 to 23 s each on 4 vCPUs (AMD EPYC).", "PBEsol+U relaxation (24 atoms, 40 k-points, spin-polarised, 6 steps): 19 s on 16 vCPUs (AMD EPYC).", "PBEsol+U single point with band energies, 2 runs (24 atoms, 168 k-points, spin-polarised): 24 s (bands at 19 k-points) and 41 s (bands at 95 k-points) on 16 vCPUs (AMD EPYC).", "PBEsol+U DFPT Γ-point phonons, permittivity and Born charges with their ground state (24 atoms, 90 k-points, further k-points of its own for the field's response, spin-polarised): 4.8 min on 16 vCPUs (AMD EPYC).", "Together these used 22 vCPU-hours."]}}